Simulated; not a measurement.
{"formula": "C4H18B10N2", "space_group": "C2/c", "property": "band gap", "method": {"name": "HSE06, without phonons or spin–orbit coupling, but for the values that name the coupling", "program": "dft", "known_error": ""}, "notes": ["Coordinates of k are in the reciprocal axes of the conventional cell."], "values": {"band_gap_eV": 3.91, "gap_type": "indirect, but nearly direct", "valence_top_at": "Γ", "conduction_bottom_at": "zone-boundary point k = (1, 0, 0)", "least_direct_gap_eV": 3.93, "least_direct_gap_at": "Γ", "band_gap_with_spin_orbit_eV": 3.92}, "structure": {"cell": {"a": 15.005, "b": 10.859, "c": 7.677, "beta": 112.27}, "sites": [["C", "8f", 0.2041, 0.097, 0.3178], ["C", "8f", 0.2271, 0.4194, 0.4943], ["H", "8f", 0.0511, 0.0385, 0.8922], ["H", "8f", 0.0595, 0.2192, 0.4282], ["H", "8f", 0.0785, 0.4409, 0.6775], ["H", "8f", 0.0819, 0.1285, 0.6761], ["H", "8f", 0.1171, 0.3464, 0.073], ["H", "8f", 0.1606, 0.3705, 0.4781], ["H", "8f", 0.2068, 0.219, 0.8308], ["H", "8f", 0.2102, 0.4828, 0.9676], ["H", "8f", 0.2435, 0.1161, 0.6061], ["B", "8f", 0.0336, 0.2155, 0.5572], ["B", "8f", 0.0485, 0.3447, 0.7067], ["B", "8f", 0.0674, 0.2929, 0.9346], ["B", "8f", 0.0799, 0.1344, 0.9698], ["B", "8f", 0.123, 0.215, 0.8024], ["N", "8f", 0.1499, 0.1116, 0.1665]], "relaxed_in": "r²SCAN+rVV10", "starting_structure": "a measured one from the Crystallography Open Database"}, "ground_state": {"method": "r²SCAN+rVV10", "program": "dft", "energy_above_hull_meV_per_atom": 253, "band_gap_eV": 3.21, "magnetic_order": "none"}, "notes_on_the_results": {"notes": ["The gap with spin–orbit coupling is HSE06's, plus the 0.01 eV that the coupling adds to the gap in r²SCAN on this structure."]}, "run_times": {"this_property": ["HSE06 single point with band energies (68 atoms, 12 k-points, bands at 4 k-points): 24 s on 16 vCPUs (AMD EPYC).", "r²SCAN single point, 2 runs (68 atoms): 9 s (24 k-points) and 13 s (75 k-points) on 16 vCPUs (AMD EPYC).", "r²SCAN single point with band energies, 2 runs (68 atoms, 24 k-points): 10 s (bands at 22 k-points) and 12 s (bands at 51 k-points) on 16 vCPUs (AMD EPYC).", "r²SCAN+SOC single point with band energies (68 atoms, 24 k-points, with a search for the band edges over many further k-points): 28 s on 16 vCPUs (AMD EPYC).", "Together these used 26 vCPU-minutes.", "Of these, the runs added for a study of the band edges with spin–orbit coupling (methods run: r²SCAN, r²SCAN+SOC) used 19 vCPU-minutes.", "A calculation may also rest on runs that weren't added for it."]}}